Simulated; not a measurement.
{"formula": "Ta3Co5B2", "space_group": "P4/mbm", "property": "surface energy and work function", "of": {"face": "(0 0 1)", "terminations": ["Ta3B2, with 5 Co at 1.50 Å beneath it as cut", "5 Co, with Ta3B2 at 1.49 Å beneath it as cut"]}, "method": {"name": "r²SCAN on a slab", "program": "dft", "known_error": "In our r²SCAN tests on four faces of Fe and Ni, work functions were 0.25 to 1.0 eV too low, and Fe's mean surface energy matched measurement; other magnets' are untested."}, "notes": ["The slab was started in the crystal's magnetic order, and no other was tried at the face.", "The surface stress is rough: in our test on one face of a metal, it went from 0.8 to 1.9 N/m with the mesh and the thickness.", "The moments are sizes, for each element's outermost atoms, however deep those lie. Each is within a sphere whose radius is about 0.4 of its atom's shortest bond, so a change in that bond at the face changes the value by that alone.", "The cut breaks 36.3 Ta–Co (2.54 to 2.77 Å), 15.6 Co–B (2.09 to 2.10 Å) and 7.8 Ta–Ta (2.99 Å) bonds per nm², for the two new faces together.", "The slab's two sides differ, so its energy and stress are their means, and any pair of numbers is in the order of the terminations.", "The slab is bare and stoichiometric. A learned potential (PET-OMat) chose its cut and starting positions, from which r²SCAN relaxed it, with its middle held. A reconstruction may have been missed, and no other thickness was tried.", "The values leave out spin–orbit coupling.", "The remaining notes are on the crystal's structure and ground state.", "r²SCAN puts the magnetic metals Cr, Fe and Co too low in energy beside many of their compounds, so one that has been made can seem unstable, most of all where that element is among its competing phases.", "r²SCAN can give a metal moments that are too large, or that the real one lacks, and can choose the wrong order."], "caution": "The crystal's structure or ground state is in some doubt; see the notes after the results.", "values": {"mean_surface_energy_J_per_m2": 3.48, "work_function_eV": [3.97, 4.66], "mean_tensile_surface_stress_averaged_over_directions_N_per_m": 4.0, "outer_atoms_move_out_from_slab_middle_A": [{"Ta": {"least": -0.12, "greatest": 0.11}, "B": -0.14}, {"Co": -0.09}], "moment_within_spheres_of_topmost_atoms_μB": [{"Co": {"least": 0.88, "greatest": 1.39}}, {"Co": 1.25}], "their_moment_within_spheres_in_the_crystal_μB": [{"Co": 1.17}, {"Co": 1.17}]}, "structure": {"cell": {"a": 8.777, "c": 2.987}, "sites": [["Ta", "2a", 0, 0, 0], ["Ta", "4g", 0.1758, 0.6758, 0], ["Co", "2c", 0, 0.5, 0.5], ["Co", "8j", 0.0682, 0.2226, 0.5], ["B", "4g", 0.3819, 0.8819, 0]], "relaxed_in": "r²SCAN", "starting_structure": "a calculated one from the Materials Project", "slab": {"atoms": 80, "thickness_A": 11.9, "surface_cell": {"a": 8.78, "b": 8.78, "gamma": 90.0}}}, "ground_state": {"method": "r²SCAN", "program": "dft", "energy_above_hull_meV_per_atom": 39, "magnetic_order": "antiferromagnetic"}, "notes_on_the_results": {"notes": ["Another cut of this face gives 3.46 J/m², as the mean of its two sides.", "The remaining notes are on the crystal's structure and ground state.", "In its magnetic order, a distortion shifts atoms by up to 0.03 Å, which is averaged out in the structure that is given."]}, "run_times": {"this_property": ["The learned potential PET-OMat, first guess at the structure, which DFT may not use (80 atoms): 17 s on 4 vCPUs (AMD EPYC).", "The learned potential PET-OMat, screening and relaxations of candidate slabs (at most 96 atoms, 1 face): 68 s on 16 vCPUs (Intel Xeon).", "r²SCAN relaxation in a fixed cell, 2 runs (80 atoms, 25 k-points, spin-polarised, cell with vacuum, 6 steps): 2.5 to 3.3 min each on 16 vCPUs (AMD EPYC).", "r²SCAN single point, 3 runs (80 atoms, spin-polarised): from 2.6 min (49 k-points, cell with vacuum) to 4.3 min (294 k-points) on 16 vCPUs (AMD EPYC), summing to 9.5 min.", "Together these used 4.4 vCPU-hours.", "These runs were for 2 cuts of its faces together."]}}